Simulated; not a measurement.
{"formula": "SrZnO2", "space_group": "R-3m", "property": "lattice thermal conductivity", "of": {"temperature_K": 300}, "method": {"name": "the phonons' Boltzmann equation with three-phonon, four-phonon and isotope scattering, and wave-like tunnelling between branches, on forces from r²SCAN", "program": "The DFT code, phono3py 4.13 and FourPhonon 1.3, with our own scripts for the force constants", "known_error": "In our test of r²SCAN near 300 K on 44 crystals that are bonded in three dimensions, it lay typically 13% above single crystals' measured values and 50% above polycrystals', and one in ten was off by a factor of 2."}, "notes": ["The conductivity is a mean over directions, for the perfect lattice as it is at 0 K, whether or not that survives to this temperature.", "The force constants were fitted to the forces in 108 randomly displaced supercells, with Born charges found by perturbation theory with r²SCAN.", "The strongest bonds set the cubic forces' share, which says little of a loosely held atom.", "The carriers' medians are weighted by the heat that each mode carries, and that of the free path needn't be the product of the other two. These medians follow whichever modes still carry the heat, so more scattering can raise them.", "Branches are counted from the lowest at each wavevector.", "The phonons' mesh has 3,249 wavevectors, and a listed mode's share of the heat is that of all its equivalent wavevectors together. The modes nearest Γ also stand for the longer waves that the mesh misses, so their shares, and those of the lowest frequencies, depend on the mesh.", "Tunnelling between branches is in the conductivity, and is left out of the shares of the heat and of the medians.", "The grains' walls are taken to scatter every phonon. The values by axis within one grain include tunnelling.", "The crystal is taken as perfectly ordered, and any mixing of its elements on one kind of site, as in a solid solution, would usually lower the conductivity, and greatly if their masses differ widely.", "Wavevectors q are in the reciprocal axes of the conventional cell.", "The remaining notes are on the crystal's structure and ground state.", "The gap in r²SCAN is typically 20 to 30% too narrow, by our tests."], "caution": "Some of these results are doubtful; see the notes after them.", "structure": {"cell": {"a": 3.812, "c": 17.878}, "sites": [["Sr", "3a", 0, 0, 0], ["Zn", "3b", 0, 0, 0.5], ["O", "6c", 0, 0, 0.4026]], "relaxed_in": "r²SCAN", "starting_structure": "a calculated one from the Open Quantum Materials Database"}, "values": {"conductivity_W_per_m_K": 12, "conductivity_by_axis_W_per_m_K": {"a": 10, "b": 10, "c": 14}, "isotopically_pure_conductivity_W_per_m_K": 12, "conductivity_in_100_nm_grains_W_per_m_K": 7.2, "conductivity_by_axis_within_one_100_nm_grain_W_per_m_K": {"a": 6.1, "b": 6.1, "c": 9.3}, "frequency_below_which_heat_is_carried_in_100_nm_grains_cm-1": {"50%": 68, "90%": 156}, "percent_of_heat_by_the_lowest_three_branches_in_100_nm_grains": 80, "lattice_thermal_diffusivity_mm2_per_s": 6.3, "isochoric_heat_capacity_MJ_per_m3_K": 1.85, "heat_carriers": {"median_free_path_nm": 48, "median_speed_km_per_s": 2.6, "median_lifetime_ps": 16, "percent_of_heat_capacity_that_carries_half_the_heat": 2.4}, "frequency_below_which_heat_is_carried_cm-1": {"50%": 55, "90%": 126}, "percent_of_heat_by_frequency_cm-1": {"0 to 20": 6, "20 to 40": 26, "40 to 60": 24, "60 to 80": 18, "80 to 100": 10, "100 to 120": 5, "120 to 140": 4, "140 to 160": 2, "160 to 180": 1, "180 to 200": 1, "over 200": 4}, "percent_of_heat_by_branch": {"1": 29, "2": 36, "3": 22, "4": 3, "5": 4, "6": 2, "7 to 12": 4}, "modes_that_carry_the_most_heat": [{"branch": 3, "at": "q = (1/19, 0, 0)", "equivalent_wavevectors": 6, "frequency_cm-1": 24, "speed_km_per_s": 4.5, "lifetime_ps": 140, "percent_of_heat": 4.1}, {"branch": 2, "at": "q = (1/19, 0, 0)", "equivalent_wavevectors": 6, "frequency_cm-1": 13, "speed_km_per_s": 2.5, "lifetime_ps": 280, "percent_of_heat": 2.6}, {"branch": 2, "at": "q = (1/19, 1/19, 1/3)", "equivalent_wavevectors": 12, "frequency_cm-1": 32, "speed_km_per_s": 3.0, "lifetime_ps": 110, "percent_of_heat": 2.4}, {"branch": 2, "at": "q = (1/19, 0, 1/3)", "equivalent_wavevectors": 6, "frequency_cm-1": 21, "speed_km_per_s": 3.5, "lifetime_ps": 92, "percent_of_heat": 1.7}, {"branch": 3, "at": "q = (1/19, 0, 1/3)", "equivalent_wavevectors": 6, "frequency_cm-1": 44, "speed_km_per_s": 6.4, "lifetime_ps": 27, "percent_of_heat": 1.7}, {"branch": 2, "at": "q = (0, 1/19, 1/3)", "equivalent_wavevectors": 6, "frequency_cm-1": 23, "speed_km_per_s": 3.3, "lifetime_ps": 90, "percent_of_heat": 1.5}, {"branch": 3, "at": "q = (0, 1/19, 1/3)", "equivalent_wavevectors": 6, "frequency_cm-1": 45, "speed_km_per_s": 6.3, "lifetime_ps": 24, "percent_of_heat": 1.4}, {"branch": 2, "at": "q = (0, 2/19, 1/3)", "equivalent_wavevectors": 6, "frequency_cm-1": 33, "speed_km_per_s": 3.7, "lifetime_ps": 82, "percent_of_heat": 1.3}], "heat_capacity_weighted_anharmonic_linewidth_percent_of_frequency": 2.0, "cubic_forces_at_classical_thermal_displacements_percent_of_harmonic": 20, "four_phonon_percent_of_heat_carrying_phonons_scattering": 14, "tunnelling_percent_of_conductivity": 1}, "ground_state": {"method": "r²SCAN", "program": "dft", "energy_above_hull_meV_per_atom": 138, "magnetic_order": "none"}, "notes_on_the_results": {"notes": ["The conductivity would be 21% higher without four-phonon scattering, and 5% lower in the relaxation-time approximation.", "Our own correction for the longest sound waves, which phono3py's mesh samples poorly, gives 7% of the conductivity.", "By the fitted force constants, the lowest optical mode at Γ is 118 cm⁻¹, moving the atoms mostly perpendicular to c, with 59% of its kinetic energy on Zn and 40% on Sr; and the lowest mode of the waves that double the cell, at q = (0, 0, 3/2), is 23 cm⁻¹, moving the atoms mostly perpendicular to c, with 72% of its kinetic energy on Sr and 28% on O. Under 40 cm⁻¹ the fit can be off by tens of cm⁻¹, and can hide a weak instability. A mode can be low because its atoms are heavy, so these shares needn't show which atom is held most loosely.", "A separate calculation of its harmonic spectrum, by frozen waves, found no imaginary mode at its own wavevectors.", "The remaining notes are on the crystal's structure and ground state.", "The crystal lies 138 meV per atom above another structure of this formula, a measured one (COD 1540012) in space group Pnma."]}, "run_times": {"this_property": ["Drawing of randomly displaced supercells: 1 s on 4 vCPUs (AMD EPYC).", "r²SCAN single point, 110 runs: from 5 s (16 atoms, 2×2×2 k-mesh) to 23 s (32 atoms, 12 k-points) on 4 vCPUs (AMD EPYC), summing to 20 min.", "r²SCAN single point, 2 runs (32 atoms, 18 k-points): 8 to 9 s each on 16 vCPUs (AMD EPYC).", "r²SCAN DFPT permittivity and Born charges with their ground state (4 atoms, 108 k-points, further k-points of its own for the field's response): 11 s on 4 vCPUs (AMD EPYC).", "phono3py and FourPhonon, phonon Boltzmann transport with three-phonon scattering and randomly sampled four-phonon processes, after a fit of force constants to given forces (4 atoms, 3,249 three-phonon q-points): 2.9 min on 16 vCPUs (AMD EPYC).", "Together these used 2.2 vCPU-hours."]}}